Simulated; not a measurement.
{"formula": "La6Rh2IrTe3", "space_group": "C2/m", "property": "plasma frequency and Fermi velocity", "method": {"name": "r²SCAN+rVV10", "program": "The DFT code and BoltzTraP2 26.3.1", "known_error": "In our tests on 28 metals, its plasma frequencies missed the measured ones by 13% in the median and were mostly too high, most of all in the magnets Fe and FeSn, at 1.7 and 2.6 times the measured."}, "notes": ["BoltzTraP2 interpolated the bands from 1161 irreducible k-points. The sums over the Fermi surface are at 300 K, without spin–orbit coupling. The plasma frequency is Drude's, unscreened. All electrons are taken to have one mean free path λ, which isn't calculated. Correlations that make electrons heavier are left out."], "values": {"plasma_frequency_eV": 3.29, "rms_fermi_velocity_1e5_m_per_s": 4.51, "resistivity_times_mean_free_path_1e-16_ohm_m2": 21.4, "lowest_plasma_frequency_eV": 3.16, "highest_plasma_frequency_eV": 3.46, "resistivity_times_mean_free_path_along_best_axis_1e-16_ohm_m2": 18.7, "resistivity_times_mean_free_path_along_worst_axis_1e-16_ohm_m2": 23.3}, "structure": {"cell": {"a": 7.391, "b": 12.813, "c": 7.961, "beta": 108.04}, "sites": [["La", "4i", 0.2616, 0, 0.7897], ["La", "8j", 0.2358, 0.1658, 0.2096], ["Rh", "4g", 0, 0.3335, 0], ["Ir", "2a", 0, 0, 0], ["Te", "2d", 0, 0.5, 0.5], ["Te", "4h", 0, 0.1673, 0.5]], "relaxed_in": "r²SCAN+rVV10", "starting_structure": "a calculated one from the Alexandria database"}, "ground_state": {"method": "r²SCAN+rVV10", "program": "dft", "energy_above_hull_meV_per_atom": 56, "magnetic_order": "none"}, "notes_on_the_results": {"notes": ["The plasma frequency is 3.46 eV at 6° from the normal to the ab plane, 3.25 along b and 3.16 at 6° from a, with a root mean square of 3.29. On their own k-mesh, these sums have 0.61 states per eV and atom at the Fermi level.", "The resistivity times λ is 18.7 × 10⁻¹⁶ Ω m² at 4° from the normal to the ab plane, 22.8 along b and 23.3 at 4° from a, with a harmonic mean of 21.4."]}, "run_times": {"this_property": ["r²SCAN+rVV10 single point with band energies, 7 runs (12 atoms, 135 k-points): from 16 s (bands at 72 k-points) to 74 s (bands at 1,161 k-points) on 16 vCPUs (AMD EPYC), summing to 5.0 min.", "BoltzTraP2, band interpolation and Boltzmann transport, 4 runs (12 atoms, 5 bands): from 3 s (72 irreducible k-points) to 7 s (1,161 irreducible k-points) on 4 vCPUs (Intel Xeon), summing to 16 s.", "Together these used 81 vCPU-minutes."]}}